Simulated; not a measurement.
{"formula": "LaCoGe3", "space_group": "I4mm", "property": "relaxed structure and ground state", "method": {"name": "r²SCAN+D4", "program": "dft", "in_general": "The crystal is relaxed with density functional theory in a plane-wave PAW code, using r²SCAN+D4, with spin. That is r²SCAN, a meta-GGA functional, with the D4 correction for dispersion forces. DFT starts from a learned potential's guess (PET-MAD or PET-OMat) where that lies near the starting structure, and from the starting structure too where the guess goes far. A few collinear magnetic orders are tried wherever a moment survives, and the relaxation keeps the starting symmetry unless such an order lowers it. All this is at 0 K, for perfectly ordered crystals, without zero-point energy, spin–orbit coupling or a Hubbard U. D4 adds an attraction between pairs of atoms, whose strength goes by their elements, their numbers of neighbours and their estimated charges, and a term for triples. For many elements the pairs' strength can change abruptly with the number of neighbours, which put steps of up to 40 meV per atom in the energies of their measured crystals as we scaled the cells. Such steps turned up with Be, Na, Mg, K, Ca, Cr, Mn, Fe, Co, Ni, Rb, Sr, Tc, Ru, Pd, In, Sn, Cs, Ba, Eu, Re, Os, Tl and Pb, though seldom with some of them. Smaller ones, of up to about 7 meV per atom, also turned up with some of the other elements, most often Mo and W.", "caveats": ["r²SCAN puts the magnetic metals Cr, Fe and Co too low in energy beside many of their compounds, so one that has been made can seem unstable, most of all where that element is among its competing phases. In our tests, the formation energies of CoSb, Co₂P, Zr₂Co, HfCo₂, FeGe, FeSi and Cr₃Si lay about 0.1 to 0.2 eV per atom above measured ones, but those of Pt's alloys with Cr or Fe (CrPt₃, FePt, FePt₃ and Fe₃Pt) lay about as far below."]}, "notes": ["r²SCAN puts the magnetic metals Cr, Fe and Co too low in energy beside many of their compounds, so one that has been made can seem unstable, most of all where that element is among its competing phases. In our tests, the formation energies of CoSb, Co₂P, Zr₂Co, HfCo₂, FeGe, FeSi and Cr₃Si lay about 0.1 to 0.2 eV per atom above measured ones, but those of Pt's alloys with Cr or Fe (CrPt₃, FePt, FePt₃ and Fe₃Pt) lay about as far below.", "The dispersion term of r²SCAN+D4 can change abruptly with an atom's number of neighbours. As we scaled measured crystals' cells, this put steps of up to 9 meV per atom in the energies of some with Co. We didn't check this crystal or its elements' references for such a step. One could make its cell and energy wrong."], "values": {"volume_Å3_per_atom": 18.39, "density_g_per_cm3": 7.51, "formation_energy_eV_per_atom": -0.586, "band_gap_eV": 0.0, "magnetic_order": "none"}, "structure": {"cell": {"a": 4.328, "c": 9.819}, "sites": [["La", "2a", 0, 0, 0], ["Co", "2a", 0, 0, 0.3348], ["Ge", "2a", 0, 0, 0.5677], ["Ge", "4b", 0, 0.5, 0.2419]], "relaxed_in": "r²SCAN+D4", "starting_structure": "a measured one from the Crystallography Open Database", "before_relaxation": {"space_group": "I4mm", "cell": {"a": 4.35, "c": 9.868}, "sites": [["La", "2a", 0, 0, 0], ["Co", "2a", 0, 0, 0.3361], ["Ge", "2a", 0, 0, 0.5659], ["Ge", "4b", 0, 0.5, 0.2353]]}}, "measured": ["Measured at an unlisted temperature: a = 4.350 Å and c = 9.868 Å (Pecharsky et al., Physical Review B 47, 11839, 1993; COD 1527923). The relaxed volume is 1.5% smaller. In the measured cell, the relaxed fractional coordinates put every atom within 0.04 Å of its measured place."], "notes_on_the_results": {"notes": ["Relaxed LaCoGe₃: space group I4mm, 5 atoms in the primitive cell, 18.39 Å³ per atom, 7.51 g/cm³", "Neighbours: La has 12 Ge (4 at 3.13, 4 at 3.21 and 4 at 3.33 Å) and 5 Co (1 at 3.29 and 4 at 3.46 Å). Co has 5 Ge (1 at 2.29 and 4 at 2.35 Å) and 5 La (1 at 3.29 and 4 at 3.46 Å). Ge1 has 1 Co at 2.29 Å, 4 Ge at 2.76 Å and 4 La at 3.13 Å. Ge2 has 2 Co at 2.35 Å (134° apart), 6 Ge (2 at 2.76 and 4 at 3.06 Å) and 4 La (2 at 3.21 and 2 at 3.33 Å).", "Formation energy: −0.586 eV per atom, from double hcp La (space group P6_3/mmc), ferromagnetic fcc Co (space group Fm-3m; r²SCAN+D4 puts this form 26 meV per atom lower than hcp Co) and Ge (space group Fd-3m).", "Magnetism: no moments. No lower state came from starting with parallel or opposed spins.", "Band gap (r²SCAN+D4): none, so it is a metal. The density of states at the Fermi level, averaged over about 0.1 eV, is 0.35 per eV per atom."]}, "run_times": {"this_calculation": ["r²SCAN+D4 single point, 11 runs: from 13 s (5 atoms, 400 k-points, light settings) to 59 s (10 atoms, 216 k-points, spin-polarised, light settings) on 4 vCPUs, summing to 4.7 min.", "r²SCAN+D4 single point (10 atoms, 256 k-points, spin-polarised, light settings): 18 s on 16 vCPUs (AMD EPYC).", "r²SCAN+D4 relaxation (5 atoms, 400 k-points, 5 steps): 17 s on 4 vCPUs (AMD EPYC).", "r²SCAN+D4 single point with band energies (5 atoms, 512 k-points, bands at 210 k-points): 30 s on 4 vCPUs (AMD EPYC).", "Together these used 27 vCPU-minutes."]}}